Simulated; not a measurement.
{"what": "One Xe atom of 14.3 eV hits bare Pt(111), at 45° from the normal, as an ion from a plasma would", "aimed_at": "point 17 of an evenly scattered sequence, travelling at 124° from the x axis", "series": "Other records change one of the energy, the projectile, the angle, the aim and the surface.", "method": "Born–Oppenheimer dynamics on r²SCAN forces from plane-wave PAW DFT in VASP, at a cutoff of 400 eV, with the PAW files Pt and Xe_GW, the Γ point, Gaussian smearing of 0.2 eV and no dipole correction. Our script moved the atoms by velocity Verlet, with a varying time step. The slab was relaxed in r²SCAN, to forces of 0.02 eV/Å, and starts at rest, with no thermal or zero-point motion. The Xe arrives as a neutral atom with 14.3 eV far from the surface, and stands for an ion that has been neutralised on its way in. The atoms at the slab's back are on weak springs, with friction and a mass of at least 16 daltons, so that they take up the shock as a deep solid would. Atoms over 5.5 Å to the side of the first contact have a weaker friction, which takes up what would have spread sideways, unless the projectile has touched them or they're off their sites. Spin-polarised states are tried as atoms come loose, but only for H and for those with two or more unpaired electrons when free, and not always for fast ones, which can be taken out from 1 Å beyond a bond's length. If a trial's state is lower, and the atom or group that gains the moment is loose, that gets the difference back as motion, having been pulled back by too high a state. Otherwise the difference is lost. Whatever comes clear of the slab is taken out of the cell, and its energy is corrected for the rest of its way by calculating it and the slab apart. The run ends 60 fs after the last atom had 1 eV or was on its way out, or at a limit of time or steps. It goes on for up to 510 fs after the hardest collision while a halogen, or a projectile heavier than He, is driven in and most of the energy is potential, since it may then rebound. If a bond has changed, an atom other than H is over 2 Å from its place, or the slab has gained or lost an atom, it's then relaxed with its back held, which is a sudden quench.", "surface": "The slab was cut from the bulk crystal, with 5 atomic layers. The lowest 2 are held at the bulk's places. For this impact it was repeated sideways, to 2.33 times the area. The cell is Pt₁₄₀, over 187 Å², and 9.0 Å thick. Here only 28 atoms count as its back, and the rest are free.", "known_errors": "This is one trajectory, and no yield or mean. The first collision changes smoothly with the aim and the energy, but what leaves and what damage stays can change wholly with a shift of a few tenths of an Å, as a real surface's vibrations would bring. The surface is undamaged, where one under a plasma is soon disordered. The electrons stay in their ground state, so an ion's neutralisation energy and any heating of the electrons are left out. The usual cells' sizes and frictions were tested with the learned potential NEP89 and a ZBL repulsion, on 780 impacts of Ar at 25 to 75 eV on 13 surfaces, against cells of about 800 to 1,500 atoms, which for the amorphous ones were wider but no deeper. The projectile's fate was the same in 97%, and the energy that it kept differed by a mean 0.4% of the impact's. Where either cell lost an atom off its top, both lost as many in about 70%. The counts of broken bonds differed by 28% of their mean. In r²SCAN this method passed our check against measured scattering and trapping of noble gases on Pt and W, which doesn't test damage or sputtering. For Xe of 4 to 14 eV on Pt(111), the 89 of 96 trajectories that left at the measured angles lost a mean 47% of their energy, against 53% measured at 800 K (Rettner, Barker and Bethune, Phys. Rev. Lett. 67, 2183 (1991), read off a later replot). Their mean error was 11% of the loss, and 34% of its larger changes, of which 94% had the right sign. That met the mark that we had set beforehand. Of He atoms of 8, 15 and 25 eV on W(100), in a narrower cell of 64 atoms with the c(2×2) reconstruction, 0 of 32, 4 of 32, 9 of 32 weren't reflected, which a thin slab and a short run overstate, against 1%, 6%, 20% measured (van Gorkum and Kornelsen, Radiat. Eff. 52, 25 (1980)). That met the mark that we had set beforehand.", "depths": "Depths count down from the host's top, which is the highest atom of its own elements in the slab at rest, outside any loose molecule, and are negative above that. Bonds are judged by distance.", "first_atoms_near_the_line_of_flight_in_r²SCAN": [{"atom": "Pt", "depth_Å": 0.0, "off_the_line_by_Å": 0.97, "bonded_to": "9 Pt", "its_shortest_bond_Å": 2.77, "Bader_charge_e": -0.05}, {"atom": "Pt", "depth_Å": 0.0, "off_the_line_by_Å": 1.34, "bonded_to": "9 Pt", "its_shortest_bond_Å": 2.77, "Bader_charge_e": -0.05}, {"atom": "Pt", "depth_Å": 2.33, "off_the_line_by_Å": 1.24, "bonded_to": "12 Pt", "its_shortest_bond_Å": 2.78, "Bader_charge_e": 0.04}, {"atom": "Pt", "depth_Å": 2.33, "off_the_line_by_Å": 1.04, "bonded_to": "12 Pt", "its_shortest_bond_Å": 2.77, "Bader_charge_e": 0.04}], "outcome_in_r²SCAN": "The Xe is reflected, and keeps 6.96 eV (48.7% of its energy). Nothing else leaves within 347 fs. No bond is left broken or new.", "the_trajectory_in_r²SCAN": {"fs": 347, "steps": 90, "the_projectile's_greatest_depth_Å": -1.56, "its_closest_approaches_Å": {"Pt": 2.0}, "what_came_clear": [{"what": "Xe", "through": "the top", "clear_after_fs": 287, "kinetic_energy_far_away_eV": 6.96, "degrees_from_the_normal": 55, "turned_by_degrees": 83, "cost_of_the_rest_of_its_way_when_taken_out_eV": 0.03}], "greatest_kinetic_energy_of_one_of_the_slab's_atoms_eV": {"Pt": {"in_the_trajectory": 4.48, "from_a_head-on_collision_of_two_free_atoms": 13.75}}, "where_the_energy_is_at_the_end_eV": {"the_motion_of_all_that_left": 6.96, "the_motion_of_all_that_stayed": 2.84, "potential_energy": 2.4, "taken_up_by_friction": 2.08, "lost_by_the_total's_error": 0.02}, "some_steps": {"columns": ["fs", "the projectile's depth, Å", "its kinetic energy, eV", "its nearest atom, Å", "the slab's kinetic energy, eV", "the potential energy, eV"], "rows": [[1.3, -4.26, 14.36, "Pt 4.41", 0.0, -0.07], [16.5, -3.77, 14.4, "Pt 3.83", 0.0, -0.11], [30.6, -3.3, 14.42, "Pt 3.33", 0.0, -0.13], [44.7, -2.84, 14.32, "Pt 2.89", 0.0, -0.02], [59.0, -2.39, 13.7, "Pt 2.54", 0.01, 0.59], [73.8, -1.96, 12.11, "Pt 2.38", 0.1, 2.08], [90.3, -1.61, 7.3, "Pt 2.03", 1.11, 5.91], [94.3, -1.57, 6.0, "Pt 2.00", 1.93, 6.41], [133.7, -1.96, 6.7, "Pt 2.72", 3.59, 3.98], [174.4, -2.69, 7.13, "Pt 2.95", 3.16, 3.91], [234.7, -3.83, 7.05, "Pt 4.07", 2.02, 4.35], [275.2, -4.58, 7.0, "Pt 4.64", 2.25, 3.85], [316.6, null, null, null, 2.38, 3.3]]}}, "the_hardest_collision": {"about": "The step with the greatest force on the projectile, before anything had left. Its potential energy counts from the slab at rest and the projectile far away, and is a single point in each method on r²SCAN's structures. ", "fs": 94.3, "depth_Å": -1.57, "nearest_atom": "Pt", "distance_Å": 2.0, "r²SCAN_force_eV_per_Å": 22.4, "the_projectile's_kinetic_energy_eV": 6.0, "potential_energy_eV": {"r²SCAN": 6.41, "r²SCAN+rVV10": 6.06, "PBEsol": 5.65, "RPBE": 7.42}, "the_methods'_spread": "1.77 eV, which is 12% of the impact's energy"}, "starting_structure": {"about": "36 atoms at and beneath the first contact, relaxed in r²SCAN. All places are in Cartesian Å, with x and y from the aim, and z from the host's top. The line of flight crosses x = y = 0 at z = 2.00.", "cell": [[14.422, 2.776, 0.0], [-9.615, 11.102, 0.0], [0.0, 0.0, 23.0]], "atoms": ["Pt 0.98 -0.77 0.00", "Pt 0.98 -3.55 0.00", "Pt -1.42 0.61 0.00", "Pt 3.39 -2.16 0.00", "Pt 3.38 -4.94 0.00", "Pt -1.42 3.39 0.00", "Pt 3.38 3.39 0.00", "Pt -3.83 -3.55 0.00", "Pt -3.83 2.00 0.00", "Pt -1.42 -2.16 0.00", "Pt 0.98 2.00 0.00", "Pt 3.38 0.61 0.00", "Pt -1.42 -4.93 0.00", "Pt -3.83 -0.77 0.00", "Pt 5.79 -0.77 0.00", "Pt 0.98 -6.33 0.00", "Pt 5.79 -3.55 0.00", "Pt 0.98 4.78 0.00", "Pt 0.18 -2.16 -2.33", "Pt 0.18 0.62 -2.33", "Pt 2.58 -0.77 -2.33", "Pt -2.22 -0.77 -2.33", "Pt 2.58 -3.55 -2.33", "Pt 2.58 2.00 -2.33", "Pt -2.22 -3.55 -2.33", "Pt 0.18 -4.94 -2.33", "Pt -2.22 2.01 -2.33", "Pt 0.18 3.39 -2.33", "Pt 4.99 -2.16 -2.33", "Pt 4.99 0.62 -2.33", "Pt -0.62 -0.77 -4.62", "Pt 1.78 -2.16 -4.62", "Pt 1.78 0.62 -4.62", "Pt -0.62 -3.54 -4.63", "Pt -0.62 2.01 -4.62", "Pt 4.19 -0.77 -4.62"]}, "run_times": ["r²SCAN relaxation in VASP (140 atoms): 4,048 s on 32 vCPUs (AMD EPYC).", "single points of a free atom or molecule in VASP, in several spin states (r²SCAN) (1 atoms): 139 s on 16 vCPUs (AMD EPYC).", "a leg of a r²SCAN trajectory in VASP, 2 runs (141 atoms): 1,736 to 12,235 s each on 32 vCPUs (AMD EPYC, Intel Xeon).", "single points in VASP (r²SCAN, r²SCAN+rVV10, PBEsol, RPBE), 2 runs (140 to 141 atoms): 1,139 to 1,231 s each on 32 vCPUs (AMD EPYC, Intel Xeon).", "single points of a free atom or molecule in VASP, in several spin states (r²SCAN, r²SCAN+rVV10, PBEsol, RPBE) (1 atoms): 111 s on 16 vCPUs (AMD EPYC).", "r²SCAN single point in VASP, with Bader's charges by critic2 (140 atoms): 1,088 s on 32 vCPUs (Intel Xeon)."]}